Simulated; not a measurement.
{"formula": "La(CN2)F", "space_group": "Cmcm", "property": "shifts of the vibrations at Γ with pressure", "method": {"name": "harmonic modes at Γ, from force constants by perturbation theory in r²SCAN, in cells with 2% less and more volume, with the shape and atoms relaxed", "program": "The DFT code, with our own scripts for the modes and their slopes", "known_error": "In our tests on 14 insulators without moments, half of 62 measured slopes, all under 10 cm⁻¹ per GPa, were met within 0.4, and nine in ten within 1.1."}, "notes": ["A Grüneisen parameter is −d ln ν/d ln V, and a slope is that times the frequency over the bulk modulus, both at zero pressure and 0 K.", "In our tests, two codes' Grüneisen parameters differed by up to 0.15 for lines above 170 cm⁻¹, and mostly by up to 0.4 for those from 90 to 150, and none under 90 was compared. For a line near 90 cm⁻¹ that pressure softens fast, they were −5.9 and −4.4.", "Polar modes are taken at their transverse frequencies.", "The remaining notes are on the crystal's structure and ground state.", "The gap in r²SCAN is typically 20 to 30% too narrow, by our tests."], "values": {"highest_mode_slope_cm-1_per_GPa": 6.2, "highest_mode_gruneisen_parameter": 0.31, "least_gruneisen_parameter_of_modes_from_50_cm-1": -0.12, "modes": [{"frequency_cm-1": 95, "symmetry": "Ag", "allowed_in": "Raman", "gruneisen_parameter": 2.0, "slope_cm-1_per_GPa": 1.9, "kinetic_energy_and_motion": "La 99%"}, {"frequency_cm-1": 98, "symmetry": "B1g", "allowed_in": "Raman", "gruneisen_parameter": 1.7, "slope_cm-1_per_GPa": 1.6, "kinetic_energy_and_motion": "La 95%"}, {"frequency_cm-1": 153, "symmetry": "B3g", "allowed_in": "Raman", "gruneisen_parameter": 2.0, "slope_cm-1_per_GPa": 3.0, "kinetic_energy_and_motion": "La 69%, F 29%"}, {"frequency_cm-1": 164, "symmetry": "B2u", "allowed_in": "infrared", "gruneisen_parameter": 4.1, "slope_cm-1_per_GPa": 6.4, "kinetic_energy_and_motion": "F 56%, La 26%; stretches La–F"}, {"frequency_cm-1": 185, "symmetry": "B3u", "allowed_in": "infrared", "gruneisen_parameter": 2.49, "slope_cm-1_per_GPa": 4.4, "kinetic_energy_and_motion": "F 57%, La 26%; stretches La–F"}, {"frequency_cm-1": 193, "symmetry": "B1u", "allowed_in": "infrared", "gruneisen_parameter": 1.71, "slope_cm-1_per_GPa": 3.2, "kinetic_energy_and_motion": "F 57%, La 25%"}, {"frequency_cm-1": 200, "symmetry": "Ag", "allowed_in": "Raman", "gruneisen_parameter": 2.83, "slope_cm-1_per_GPa": 5.4, "kinetic_energy_and_motion": "F 98%; stretches La–F"}, {"frequency_cm-1": 200, "symmetry": "B1u", "allowed_in": "infrared", "gruneisen_parameter": 1.63, "slope_cm-1_per_GPa": 3.1, "kinetic_energy_and_motion": "N 72%, C 25%; shifts CN₂ groups"}, {"frequency_cm-1": 209, "symmetry": "B1g", "allowed_in": "Raman", "gruneisen_parameter": 1.8, "slope_cm-1_per_GPa": 3.6, "kinetic_energy_and_motion": "F 98%; stretches La–F"}, {"frequency_cm-1": 214, "symmetry": "Au", "allowed_in": "neither Raman nor infrared", "gruneisen_parameter": 2.48, "slope_cm-1_per_GPa": 5.1, "kinetic_energy_and_motion": "N 65%, C 35%; shifts CN₂ groups"}, {"frequency_cm-1": 235, "symmetry": "B3g", "allowed_in": "Raman", "gruneisen_parameter": 1.83, "slope_cm-1_per_GPa": 4.1, "kinetic_energy_and_motion": "F 51%, N 37%; stretches La–N"}, {"frequency_cm-1": 253, "symmetry": "B3u", "allowed_in": "infrared", "gruneisen_parameter": 2.05, "slope_cm-1_per_GPa": 5.0, "kinetic_energy_and_motion": "N 39%, F 34%, C 23%; shifts CN₂ groups"}, {"frequency_cm-1": 268, "symmetry": "B2u", "allowed_in": "infrared", "gruneisen_parameter": 1.6, "slope_cm-1_per_GPa": 4.1, "kinetic_energy_and_motion": "N 48%, F 31%, C 17%; shifts CN₂ groups"}, {"frequency_cm-1": 269, "symmetry": "B1u", "allowed_in": "infrared", "gruneisen_parameter": 1.69, "slope_cm-1_per_GPa": 4.4, "kinetic_energy_and_motion": "N 45%, F 31%, C 20%; shifts CN₂ groups"}, {"frequency_cm-1": 305, "symmetry": "B3g", "allowed_in": "Raman", "gruneisen_parameter": 0.94, "slope_cm-1_per_GPa": 2.8, "kinetic_energy_and_motion": "N 60%, F 21%, La 19%; turns CN₂ groups"}, {"frequency_cm-1": 306, "symmetry": "B1g", "allowed_in": "Raman", "gruneisen_parameter": 1.86, "slope_cm-1_per_GPa": 5.5, "kinetic_energy_and_motion": "N 98%; turns CN₂ groups"}, {"frequency_cm-1": 316, "symmetry": "B2g", "allowed_in": "Raman", "gruneisen_parameter": 1.81, "slope_cm-1_per_GPa": 5.5, "kinetic_energy_and_motion": "N 100%; turns CN₂ groups"}, {"frequency_cm-1": 328, "symmetry": "Ag", "allowed_in": "Raman", "gruneisen_parameter": 1.77, "slope_cm-1_per_GPa": 5.6, "kinetic_energy_and_motion": "N 97%; turns CN₂ groups"}, {"frequency_cm-1": 347, "symmetry": "B2u", "allowed_in": "infrared", "gruneisen_parameter": 1.31, "slope_cm-1_per_GPa": 4.4, "kinetic_energy_and_motion": "N 61%, C 36%; shifts CN₂ groups"}, {"frequency_cm-1": 656, "symmetry": "Au", "allowed_in": "neither Raman nor infrared", "gruneisen_parameter": -0.12, "slope_cm-1_per_GPa": -0.7, "kinetic_energy_and_motion": "C 65%, N 35%; bends CN₂ groups"}, {"frequency_cm-1": 657, "symmetry": "B3u", "allowed_in": "infrared", "gruneisen_parameter": -0.11, "slope_cm-1_per_GPa": -0.7, "kinetic_energy_and_motion": "C 65%, N 35%; bends CN₂ groups"}, {"frequency_cm-1": 679, "symmetry": "B1u", "allowed_in": "infrared", "gruneisen_parameter": 0.07, "slope_cm-1_per_GPa": 0.4, "kinetic_energy_and_motion": "C 71%, N 29%; bends CN₂ groups"}, {"frequency_cm-1": 694, "symmetry": "B2u", "allowed_in": "infrared", "gruneisen_parameter": 0.16, "slope_cm-1_per_GPa": 1.1, "kinetic_energy_and_motion": "C 65%, N 35%; bends CN₂ groups"}, {"frequency_cm-1": 1334, "symmetry": "B3g", "allowed_in": "Raman", "gruneisen_parameter": 0.28, "slope_cm-1_per_GPa": 3.6, "kinetic_energy_and_motion": "N 100%; stretches C–N symmetrically"}, {"frequency_cm-1": 1336, "symmetry": "Ag", "allowed_in": "Raman", "gruneisen_parameter": 0.28, "slope_cm-1_per_GPa": 3.6, "kinetic_energy_and_motion": "N 100%; stretches C–N symmetrically"}, {"frequency_cm-1": 2049, "symmetry": "B1u", "allowed_in": "infrared", "gruneisen_parameter": 0.33, "slope_cm-1_per_GPa": 6.4, "kinetic_energy_and_motion": "C 72%, N 28%; stretches C–N antisymmetrically"}, {"frequency_cm-1": 2085, "symmetry": "B2u", "allowed_in": "infrared", "gruneisen_parameter": 0.31, "slope_cm-1_per_GPa": 6.2, "kinetic_energy_and_motion": "C 71%, N 29%; stretches C–N antisymmetrically"}], "bulk_modulus_GPa": 104, "percent_change_of_axes_for_1_percent_of_volume": {"a": 0.21, "b": 0.36, "c": 0.43}}, "structure": {"cell": {"a": 3.877, "b": 8.736, "c": 7.84}, "sites": [["La", "4c", 0, 0.2774, 0.25], ["C", "4a", 0, 0, 0], ["N", "8f", 0, 0.1316, 0.5525], ["F", "4c", 0, 0.5822, 0.25]], "relaxed_in": "r²SCAN", "starting_structure": "a calculated one from the Materials Project"}, "ground_state": {"method": "r²SCAN", "program": "dft", "energy_above_hull_meV_per_atom": 0, "magnetic_order": "none"}, "notes_on_the_results": {"notes": ["A separate calculation of its harmonic spectrum, by frozen waves, found no imaginary mode at its own wavevectors."]}, "run_times": {"this_property": ["r²SCAN relaxation in a fixed cell, 8 runs (10 atoms, 320 k-points): from 6 s (1 step) to 11 s (4 steps) on 16 vCPUs (Intel Xeon), summing to 67 s.", "r²SCAN DFPT Γ-point phonons with their ground state, 3 runs (10 atoms, 80 k-points): 9 to 14 s each on 16 vCPUs (Intel Xeon), summing to 34 s.", "Together these used 27 vCPU-minutes."]}}